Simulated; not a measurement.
{"formula": "CsAuF6", "space_group": "R-3", "property": "electric field gradients and quadrupole couplings", "method": {"name": "r²SCAN", "program": "dft", "known_error": "These runs use's own PAW data, which differ from the ground state's."}, "notes": ["The gradients are for atoms at rest. Vzz is the tensor's principal value of largest size. A coupling is the size of eQVzz/h, for the isotope's tabulated quadrupole moment Q (Stone, IAEA, INDC(NDS)-0833, 2021).", "Spin–orbit coupling is left out, which can move the gradients at and beside Au. In our tests it moved some heavy elements' by next to nothing, and Bi's in Bi₂Se₃ by over half.", "The remaining notes are on the crystal's structure and ground state.", "In our tests on compounds of Rh, Ir, Pd, Pt or Au with oxygen or a halogen, the gap in r²SCAN was typically 30 to 50% narrower than HSE06's, which may itself be too wide.", "With spin–orbit coupling a gap in r²SCAN is usually too narrow, so it needn't be nearer the real one than the gap without."], "values": {"sites": {"Cs": {"Vzz_1e21_V_per_m2": 1.2, "asymmetry": 0.0, "isotope": "133Cs", "quadrupole_coupling_size_MHz": 0.1, "highest_NQR_line_MHz": 0.021}, "Au": {"Vzz_1e21_V_per_m2": 0.49, "asymmetry": 0.0, "Vzz_axis": "along c", "isotope": "197Au", "quadrupole_coupling_size_MHz": 6.43, "highest_NQR_line_MHz": 3.22}, "F": {"Vzz_1e21_V_per_m2": 29.2, "asymmetry": 0.04}}}, "structure": {"cell": {"a": 7.864, "c": 7.968}, "sites": [["Cs", "3a", 0, 0, 0], ["Au", "3b", 0, 0, 0.5], ["F", "18f", 0.0496, 0.2165, 0.6411]], "relaxed_in": "r²SCAN", "starting_structure": "a calculated one from the Materials Cloud three-dimensional crystals database, as copied in the data set Massive Atomic Diversity"}, "ground_state": {"method": "r²SCAN", "program": "dft", "energy_above_hull_meV_per_atom": 0, "magnetic_order": "none"}, "notes_on_the_results": {"notes": ["By Löwdin's projections in the DFT code, Au's d orbitals hold 8.23 electrons, and dxy + dx²−y² − (dxz + dyz)/2 − dz² is +0.02, with z along the axis of Vzz. These counts move charge from anions to cations, so they compare only between sites with like neighbours, and to about 0.03 electron. A positive imbalance makes Vzz more positive, but uneven p orbitals, which aren't counted, often outweigh it.", "The gradient at Au is less sure than the known error says. Those of linear gold(I) were 11 to 38% too small, and those of square-planar gold(III) up to 1.9 mm/s off, most of all where the measured one is near zero."]}, "run_times": {"this_property": ["r²SCAN single point with electric field gradients (8 atoms, 275 k-points): 12 s on 4 vCPUs (Intel Xeon).", "r²SCAN single point (8 atoms, 275 k-points): 10 s on 4 vCPUs (AMD EPYC).", "Together these used 88 vCPU-seconds."]}}